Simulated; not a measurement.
{"formula": "Ag2WO4", "space_group": "Pnnm", "property": "relaxed structure and ground state", "method": {"name": "rVV10", "program": "VASP 6.6.1", "in_general": "The crystal is relaxed with density functional theory in VASP, a plane-wave PAW code, using rVV10, a nonlocal van der Waals functional, with spin. DFT starts from a learned potential's guess (PET-MAD or PET-OMat) where that lies near the starting structure, and from the starting structure too where the guess goes far. A few collinear magnetic orders are tried wherever a moment survives, and the relaxation keeps the starting symmetry unless such an order lowers it. All this is at 0 K, for perfectly ordered crystals, without zero-point energy, spin–orbit coupling or a Hubbard U. VASP gives the energies, forces and stresses, and our own optimiser moves the atoms and the cell, with the stress corrected for the finite cutoff."}, "values": {"volume_Å3_per_atom": 13.93, "density_g_per_cm3": 7.9, "formation_energy_eV_per_atom": -1.413, "band_gap_eV": 1.29, "least_direct_gap_eV": 1.32, "magnetic_order": "none"}, "structure": {"cell": {"a": 6.282, "b": 10.177, "c": 12.199}, "sites": [["Ag", "2a", 0, 0, 0], ["Ag", "2c", 0, 0.5, 0], ["Ag", "4e", 0, 0, 0.2766], ["Ag", "8h", 0.0164, 0.2472, 0.1453], ["W", "4f", 0, 0.5, 0.3551], ["W", "4g", 0.4814, 0.7226, 0], ["O", "4g", 0.3042, 0.3963, 0], ["O", "4g", 0.3383, 0.9169, 0], ["O", "8h", 0.1601, 0.6573, 0.3885], ["O", "8h", 0.1866, 0.424, 0.2616], ["O", "8h", 0.1891, 0.1735, 0.3857]], "relaxed_in": "rVV10", "starting_structure": "a calculated one from the Materials Project", "before_relaxation": {"space_group": "Pnn2", "cell": {"a": 5.95, "b": 11.164, "c": 12.305}, "sites": [["Ag", "2a", 0, 0, 0], ["Ag", "2a", 0, 0, 0.3267], ["Ag", "2a", 0, 0, 0.6621], ["Ag", "2b", 0, 0.5, 0.3111], ["Ag", "4c", 0.0132, 0.2458, 0.1433], ["Ag", "4c", 0.0204, 0.2378, 0.4981], ["W", "2b", 0, 0.5, 0.6748], ["W", "2b", 0, 0.5, 0.964], ["W", "4c", 0.0359, 0.2494, 0.8216], ["O", "4c", 0.1276, 0.8109, 0.9366], ["O", "4c", 0.1354, 0.8114, 0.7086], ["O", "4c", 0.1497, 0.5872, 0.8205], ["O", "4c", 0.1858, 0.5795, 0.5821], ["O", "4c", 0.1921, 0.5751, 0.0567], ["O", "4c", 0.1985, 0.3666, 0.709], ["O", "4c", 0.2005, 0.3657, 0.9319], ["O", "4c", 0.2111, 0.6539, 0.3179]]}}, "notes_on_the_results": {"notes": ["Relaxed Ag₂WO₄: space group Pnnm, 56 atoms in the primitive cell, 13.93 Å³ per atom, 7.90 g/cm³", "The crystal began in space group Pnn2 with 56 atoms in the primitive cell, and ended within 0.03 Å of this higher symmetry.", "Neighbours: Ag1 has 6 O (2 at 2.29 and 4 at 3.00 Å, the nearest two 180° apart) and 4 Ag at 3.08 Å. Ag2 has 6 O (2 at 2.18 and 4 at 2.98 Å, the nearest two 180° apart) and 4 Ag at 3.13 Å [4 more O at 3.49 Å]. Ag3 has 4 O (2 at 2.17 and 2 at 2.51 Å, the nearest two 155° apart) and 2 Ag at 2.98 Å [AgO₄, with angles of 86, 107, 116 and 155°]. Ag4 has 5 O (3 at 2.24 to 2.53 and 2 at 2.94 to 2.95 Å) and 3 Ag (1 at 2.98, 1 at 3.08 and 1 at 3.13 Å) [2 more O at 3.22 to 3.30 Å]. W1 has 6 O (2 at 1.81, 2 at 1.93 and 2 at 2.21 Å) [WO₆ octahedron, uneven bonds, angles 74 to 102°]. W2 has 6 O (3 at 1.81 to 1.83 and 3 at 2.15 to 2.17 Å) [WO₆ octahedron, uneven bonds, angles 72 to 105°]. O1 has 1 W at 1.81 Å and 3 Ag (1 at 2.18 and 2 at 2.95 Å). O2 has 3 W (1 at 2.17 and 2 at 2.21 Å) and 1 Ag at 2.29 Å. O3 has 2 W at 1.93 and 2.15 Å and 2 Ag at 2.27 and 3.00 Å. O4 has 1 W at 1.81 Å and 3 Ag (1 at 2.17, 1 at 2.53 and 1 at 2.94 Å). O5 has 1 W at 1.83 Å and 3 Ag (1 at 2.24, 1 at 2.51 and 1 at 2.98 Å). The shortest W–W distance is 3.33 Å and Ag–W 3.53 Å.", "DFT ends in this structure both from the starting structure and from a learned potential's guess.", "Formation energy: −1.413 eV per atom, from fcc Ag (space group Fm-3m), bcc W (space group Im-3m) and O₂ molecules.", "Magnetism: no moments. No lower state came from starting with parallel or opposed spins.", "Band gap (rVV10): 1.29 eV, indirect, from a point near k = (0, 0.11, 0) to the zone-boundary point k = (0, 0.5, 0.5). The least direct gap is 1.32 eV, at a point near k = (0, 0.39, 0). Here k is in the reciprocal axes of the conventional cell."]}, "run_times": {"this_calculation": ["The learned potential PET-MAD, first guess at the structure, which DFT may not use (56 atoms): 23 s on 4 vCPUs (Intel Xeon).", "VASP, rVV10 single point, 4 runs (56 atoms, light settings): from 4.4 min (8 k-points) to 14 min (12 k-points, spin-polarised) on 32 vCPUs, summing to 40 min.", "The learned potential PET-OMat, finite-difference Hessian to precondition DFT's relaxation, 4 runs (56 atoms): 16 to 23 s each on 4 vCPUs, summing to 75 s.", "VASP, rVV10 relaxation, 4 runs (56 atoms): from 35 min (4 k-points, 3 steps) to 91 min (45 k-points, 3 steps) on 32 vCPUs, summing to 4.5 h.", "VASP, rVV10 single point with band energies (56 atoms, 12 k-points, bands at 69 k-points): 58 min on 32 vCPUs (AMD EPYC).", "Together these used 198 vCPU-hours."]}}